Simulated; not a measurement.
{"formula": "CaHf2ZrN4", "space_group": "Imma", "property": "electric field gradients and quadrupole couplings", "method": {"name": "r²SCAN", "program": "dft", "known_error": "In our tests on 74 crystals, 83 quadrupole couplings of various elements lay typically 10% from the measured ones, and within 25% four times in five, though small ones can be far off."}, "notes": ["The gradients are for atoms at rest. Vzz is the tensor's principal value of largest size. A coupling is the size of eQVzz/h, for the isotope's tabulated quadrupole moment Q (Stone, IAEA, INDC(NDS)-0833, 2021). A site's number counts its element's sites in the structure's order.", "Spin–orbit coupling is left out, which can move the gradients at and beside Hf. In our tests it moved some heavy elements' by next to nothing, and Bi's in Bi₂Se₃ by over half."], "structure": {"cell": {"a": 6.491, "b": 6.556, "c": 9.202}, "sites": [["Ca", "4c", 0.25, 0.25, 0.25], ["Hf", "4a", 0, 0, 0], ["Hf", "4d", 0.25, 0.25, 0.75], ["Zr", "4b", 0, 0, 0.5], ["N", "8h", 0, 0.0198, 0.7524], ["N", "8i", 0.2438, 0.25, 0.9921]], "relaxed_in": "r²SCAN", "starting_structure": "a calculated one from the Alexandria database"}, "values": {"sites": {"Ca": {"Vzz_1e21_V_per_m2": 1.05, "asymmetry": 0.1, "isotope": "43Ca", "quadrupole_coupling_size_MHz": 1.03, "highest_NQR_line_MHz": 0.221}, "Hf1": {"Vzz_1e21_V_per_m2": -4.13, "asymmetry": 0.4, "isotope": "177Hf", "quadrupole_coupling_size_MHz": 336, "highest_NQR_line_MHz": 70.9}, "Hf2": {"Vzz_1e21_V_per_m2": -4.77, "asymmetry": 0.23, "isotope": "177Hf", "quadrupole_coupling_size_MHz": 388, "highest_NQR_line_MHz": 82.8}, "Zr": {"Vzz_1e21_V_per_m2": 1.4, "asymmetry": 0.54, "isotope": "91Zr", "quadrupole_coupling_size_MHz": 5.95, "highest_NQR_line_MHz": 1.7}, "N1": {"Vzz_1e21_V_per_m2": 0.9, "asymmetry": 0.34, "Vzz_axis": "along c (along its bonds to Hf and Zr)", "isotope": "14N", "quadrupole_coupling_size_MHz": 0.445, "highest_NQR_line_MHz": 0.372}, "N2": {"Vzz_1e21_V_per_m2": -0.87, "asymmetry": 0.22, "Vzz_axis": "along its bonds to Ca and Hf", "isotope": "14N", "quadrupole_coupling_size_MHz": 0.428, "highest_NQR_line_MHz": 0.344}}}, "ground_state": {"method": "r²SCAN", "program": "dft", "energy_above_hull_meV_per_atom": 30, "magnetic_order": "none"}, "notes_on_the_results": {"notes": ["By Löwdin's projections, N1's p orbital along the axis of Vzz holds 1.41 electrons, and the two across it 1.44 each on average; N2's p orbital along the axis of Vzz holds 1.44 electrons, and the two across it 1.42 each on average. These counts move charge from anions to cations, so they compare only between sites with like neighbours, and to about 0.03 electron. In our tests an imbalance of under 0.2 electron followed the gradient poorly.", "At Ca, Hf1, Hf2 and Zr, a coarser mesh of k-points may change the gradient by up to a quarter, or by 0.04 × 10²¹ V/m² where it is small."]}, "run_times": {"this_property": ["r²SCAN single point with electric field gradients, 2 runs (16 atoms): 14 s (8×8×8 k-mesh) and 21 s (10×10×10 k-mesh) on 16 vCPUs (AMD EPYC).", "r²SCAN single point (16 atoms, 8×8×8 k-mesh): 19 s on 16 vCPUs (AMD EPYC).", "Together these used 14 vCPU-minutes."]}}